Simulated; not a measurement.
{"formula": "KBeInCl4", "space_group": "P2_1/m", "property": "refractive index and optical absorption", "method": {"name": "r²SCAN+rVV10 by independent particles, moved to HSE06's gap, without excitons, local fields, phonons or spin–orbit coupling", "program": "dft", "known_error": "In our tests on 54 crystals with direct gaps over 1.2 eV, it missed the refractive index measured below the gap by 3% on average, while Abbe numbers were about a quarter too high, and absorption near the edge was often only half the measured."}, "notes": ["The onsets rest on HSE06's gap, which is too narrow in such halides, and leave out excitons, which lower a real edge and so take back part of that error. In our tests on five, that gap lay from 1.5 eV under the measured edge of absorption to 0.3 above it.", "Coordinates of k are in the reciprocal axes of the conventional cell.", "The remaining notes are on the crystal's structure and ground state.", "The gap of a halide in r²SCAN+rVV10 is typically 25 to 35% too narrow, by our tests."], "caution": "Some of these results are doubtful; see the notes after them.", "structure": {"cell": {"a": 6.345, "b": 6.669, "c": 8.917, "beta": 109.44}, "sites": [["K", "2e", 0.2049, 0.25, 0.0261], ["Be", "2e", 0.8241, 0.25, 0.2251], ["In", "2e", 0.315, 0.25, 0.5831], ["Cl", "2e", 0.5978, 0.25, 0.3383], ["Cl", "2e", 0.677, 0.25, 0.9839], ["Cl", "4f", -0.0257, 0.5064, 0.712]], "relaxed_in": "r²SCAN+rVV10", "starting_structure": "a calculated one from the Alexandria database"}, "values": {"refractive_index_at_long_wavelengths": 1.83, "electronic_permittivity": 3.36, "refractive_index_at_589_nm": 1.88, "refractive_index_at_589_nm_by_polarisation": {"nearly perpendicular to the bc plane": 1.86, "along b": 1.89, "at 5° from c": 1.89}, "birefringence_at_long_wavelengths": 0.025, "birefringence_at_589_nm": 0.028, "abbe_number": 25, "onset_of_direct_absorption_at_1_per_μm_eV": 4.9, "onset_above_band_gap_eV": 0.1, "onset_of_direct_absorption_at_10_per_μm_eV": 4.97, "direct_absorption_at_589_nm_per_μm": 0, "efficiency_of_an_ideal_solar_cell_0.5_μm_thick_by_direct_absorption_percent": 0.0}, "ground_state": {"method": "r²SCAN+rVV10", "program": "dft", "energy_above_hull_meV_per_atom": 0, "magnetic_order": "none"}, "notes_on_the_results": {"notes": ["Every transition is moved up by 0.56 eV, which makes the least direct gap 4.90 eV, as in HSE06. The band gap in HSE06 is 4.80 eV, and without phonons nothing is absorbed between the two.", "The transition across r²SCAN+rVV10's least direct gap, at a point near k = (0, 0.42, 0.5), is allowed: its Kane energy 2|p|²/m is 2.78 eV, as a mean over polarisations. That is summed over the 2 transitions within about 0.03 eV of the lowest.", "The polarisations' onsets lie close together: their spread, from where one reaches 1 per μm to where all do, is 0.05 eV.", "Up to 12 eV, the mean ε₂, smoothed by 0.1 eV, has peaks of 4.8 at 5.6 eV, 3.6 at 6.5 eV and 4.1 at 10.4 eV.", "Spin–orbit coupling, which is left out, narrows the band gap by 0.06 eV, and may move the onsets by as much."]}, "run_times": {"this_property": ["HSE06 single point with band energies (14 atoms, 18 k-points, bands at 8 k-points): 9 s on 16 vCPUs (AMD EPYC).", "r²SCAN+rVV10 single point with independent-particle optics (14 atoms, 54 k-points, 117 bands, k·p interpolation between the k-points): 78 s on 4 vCPUs (Intel Xeon).", "r²SCAN+rVV10 single point with independent-particle optics (14 atoms, 54 k-points, 1 k-point for the optics, 33 empty bands): 44 s on 4 vCPUs (Intel Xeon).", "Together these used 11 vCPU-minutes."]}}